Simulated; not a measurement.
{"material": "amorphous La₁O₁.₀₉N₀.₂₇ on monolayer MoTe₂", "family": "amorphous insulators on monolayer channels", "design": {"channel": "MoTe2", "host": "La", "guest": "La", "share": 0.5, "nitrogen": 0.2}, "what": "one periodic stack of partly crystallised La₁O₁.₀₉N₀.₂₇ and monolayer MoTe₂, with two interfaces", "formula": "La53Mo12H8N15O61Te24", "method": "A stack is periodic, with one perfect trigonal prismatic sheet of 12 formula units between the two faces of a film of the insulator. The film was melted and quenched alone by the learned potential PET-MAD, with every mass set to 25 u, and four hydrogens on each face, which extra anions balance (two H₂O in an oxide). Restraints kept it within 21 Å, the anions apart, and each hydrogen on an anion near its face. That potential, with D3's dispersion, laid the sheet on the film and set the stack's height. Then r²SCAN+rVV10 relaxed its atoms for up to about eight steps at Γ, and r²SCAN at one other k-point lined up the sheet and the film's middle by the potentials at their atoms. The insulator's edges are medians over 6 cells of the glass alone, which PET-MAD quenched and r²SCAN relaxed. They are from PBE0 with 1/ε∞ of exact exchange, in one snapshot of PET-MAD's zero-point and 300 K vibrations. The sheet is cut from the 2H crystal, as r²SCAN+rVV10 relaxes that. Its edges are the free sheet's in HSE06, each moved as spin–orbit coupling moves r²SCAN's. The code is our DFT code, but for the crystal, the spin–orbit shifts and the glass's ε∞, which are VASP's.", "check_against_measurements": {"summary": "This method failed its check, against 20 barriers for holes by photoemission on MoS₂ and WS₂ of one or more layers. A change of insulator was 1.31 eV off (root mean square), where 0.5 was allowed and predicting no change gives 1.28. The values were 1.0 eV off, and the worst, one each of TiO₂ and ZnO, 2.5 eV. Three changes of channel on silica were 0.95 eV off, against 0.57. Six conduction edges by internal photoemission were from 0.4 eV too low to 1.4 eV too high. These figures are from before hydrogen was tethered to the anions in the melt. The channel's gap, which the barrier for electrons subtracts, is unchecked, as are the density, the permittivity and the bonds.", "properties": {}}, "caveats": ["The barriers rest on the dipoles of the film's faces, which the potential and the assumed amount of hydrogen set, and the standard errors leave that out. The potential feels no long-range field, and nothing keeps a film unpolarised. So a stack's barriers are for the film's middle, between faces whose own can differ by 2 eV. An insulator that is grown on a sheet may meet it quite differently, and its screening of the sheet's gap isn't included.", "A stack has a gap if r²SCAN gives it over 0.3 eV at its one k-point. The others are averaged in, and the mean is unsound if they are the majority.", "By our own rule, a cell is partly crystallised if its cations' strongest Bragg peak is over half a perfect crystal's. Glassy ones have 0.15 to 0.4 of it, and some lie between.", "The hybrid's gaps of these glasses can miss those of real films by about 2 eV either way. Silica's is 9.9 eV against a measured 8.9 (Afanas'ev and Stesmans, 2000).", "The quick quench leaves defects in some films, such as molecules of water, or silicon with under four anions."], "this_stack": {"electron_barrier_ev": null, "hole_barrier_ev": null, "r2scan_gap_at_one_k_point_ev": 0.079}, "mean_of_all_stacks": {"electron_barrier_ev": null, "hole_barrier_ev": null, "percent_with_a_gap": 0.0}, "partly_crystallised": true, "strongest_bragg_peak_of_the_cations": 0.798, "closest_pair_across_without_hydrogen": {"atoms": "Te–O", "angstrom": 3.15}, "hydrogens_on_no_anion": 0, "oxygens_with_two_or_more_hydrogens": 0, "quench_ps": 15.3, "structure_from_learned_potential": {"lattice_angstrom": [[12.271, 0.0, 0.0], [-6.135, 10.627, 0.0], [0.0, 0.0, 26.344]], "sites_fractional": [["Mo", 0.1747, 0.6668, 0.0651], ["Te", 0.8458, 0.3335, 0.9946], ["Te", 0.8472, 0.3363, 0.1298], ["Mo", 0.3421, 0.9989, 0.0643], ["Te", 0.013, 0.6694, 0.9945], ["Te", 0.0082, 0.6655, 0.1334], ["Mo", 0.1739, 0.165, 0.0665], ["Te", 0.8473, 0.8376, 0.0002], ["Te", 0.8457, 0.833, 0.1341], ["Mo", 0.3439, 0.4994, 0.0664], ["Te", 0.0082, 0.1638, 0.9971], ["Te", 0.01, 0.1691, 0.1352], ["Mo", 0.5093, 0.835, 0.0668], ["Te", 0.1797, 0.5012, 0.9976], ["Te", 0.1746, 0.4998, 0.1325], ["Mo", 0.5032, 0.3268, 0.0628], ["Te", 0.1765, 0.0012, 0.9963], ["Te", 0.1774, 0.9993, 0.1339], ["Mo", 0.6797, 0.6676, 0.065], ["Te", 0.336, 0.3298, 0.9976], ["Te", 0.3438, 0.3321, 0.1341], ["Mo", 0.843, 0.0022, 0.0672], ["Te", 0.5107, 0.6677, 0.9991], ["Te", 0.5154, 0.6692, 0.1327], ["Mo", 0.6769, 0.1675, 0.0636], ["Te", 0.3426, 0.8318, 0.9976], ["Te", 0.3409, 0.8328, 0.1338], ["Mo", 0.8495, 0.5025, 0.0623], ["Te", 0.5086, 0.1631, 0.9943], ["Te", 0.507, 0.1645, 0.1313], ["Mo", 0.0136, 0.8332, 0.0654], ["Te", 0.6756, 0.4981, 0.9966], ["Te", 0.6761, 0.4919, 0.1278], ["Mo", 0.0115, 0.3323, 0.064], ["Te", 0.6751, 0.9963, 0.9983], ["Te", 0.6757, 0.0033, 0.1347], ["O", 0.5752, 0.0275, 0.3681], ["La", 0.3627, 0.2117, 0.6092], ["La", 0.5923, 0.3707, 0.2812], ["O", 0.174, 0.7572, 0.6693], ["La", 0.6828, 0.233, 0.84], ["O", 0.34, 0.9112, 0.7655], ["N", 0.249, 0.3527, 0.3726], ["O", 0.3211, 0.7174, 0.5815], ["La", 0.6634, 0.2261, 0.636], ["O", 0.6896, 0.2588, 0.2364], ["La", 0.247, 0.0235, 0.2856], ["O", 0.5753, 0.3495, 0.8352], ["O", 0.6935, 0.9185, 0.7625], ["O", 0.7643, 0.4837, 0.6965], ["O", 0.7955, 0.469, 0.3033], ["O", 0.7775, 0.871, 0.5325], ["La", 0.931, 0.0308, 0.7347], ["O", 0.2553, 0.6816, 0.3606], ["La", 0.0043, 0.2597, 0.8441], ["La", 0.3569, 0.5549, 0.6154], ["La", 0.1311, 0.1383, 0.3884], ["La", 0.5178, 0.0, 0.5107], ["La", 0.2375, 0.0299, 0.4918], ["La", 0.2528, 0.357, 0.2846], ["O", 0.0053, 0.2575, 0.7542], ["N", 0.4814, 0.8268, 0.2784], ["N", 0.7929, 0.1426, 0.8828], ["O", 0.8521, 0.0644, 0.6625], ["N", 0.3552, 0.0374, 0.5598], ["La", 0.0214, 0.574, 0.8472], ["La", 0.0097, 0.9039, 0.8485], ["O", 0.9373, 0.0333, 0.8283], ["La", 0.3186, 0.5615, 0.8583], ["La", 0.597, 0.6854, 0.509], ["O", 0.232, 0.3351, 0.8314], ["O", 0.6067, 0.1813, 0.4669], ["La", 0.6037, 0.3744, 0.5082], ["O", 0.1886, 0.4895, 0.6769], ["O", 0.3857, 0.4094, 0.5667], ["O", 0.3557, 0.5665, 0.2394], ["La", 0.5758, 0.6815, 0.2787], ["O", 0.7625, 0.787, 0.8798], ["O", 0.0235, 0.5852, 0.7576], ["La", 0.9093, 0.3676, 0.2774], ["La", 0.7003, 0.9386, 0.8488], ["O", 0.0232, 0.901, 0.762], ["La", 0.5626, 0.3692, 0.7366], ["O", 0.2346, 0.7024, 0.8326], ["N", 0.9001, 0.3504, 0.6358], ["O", 0.4549, 0.8008, 0.6943], ["La", 0.1196, 0.4519, 0.3904], ["O", 0.5893, 0.0185, 0.5994], ["La", 0.9013, 0.376, 0.7284], ["La", 0.8804, 0.6805, 0.7371], ["La", 0.6875, 0.5663, 0.8576], ["O", 0.5703, 0.6953, 0.6004], ["La", 0.2349, 0.6606, 0.5018], ["O", 0.1491, 0.1566, 0.6934], ["O", 0.0635, 0.6682, 0.5486], ["O", 0.5624, 0.8546, 0.4708], ["La", 0.2514, 0.0408, 0.7348], ["La", 0.4702, 0.4729, 0.3954], ["O", 0.4705, 0.4899, 0.8878], ["O", 0.2476, 0.0242, 0.3755], ["O", 0.7675, 0.7455, 0.6866], ["O", 0.6637, 0.5882, 0.7773], ["O", 0.4777, 0.7935, 0.8826], ["O", 0.3555, 0.2428, 0.7699], ["O", 0.1513, 0.8135, 0.2973], ["La", 0.0123, 0.246, 0.6253], ["O", 0.3267, 0.8798, 0.4559], ["La", 0.4662, 0.8066, 0.392], ["La", 0.8141, 0.4742, 0.3947], ["O", 0.5576, 0.0201, 0.8236], ["N", 0.4626, 0.4711, 0.6894], ["La", 0.5897, 0.0514, 0.2814], ["N", 0.9054, 0.0175, 0.3757], ["La", 0.4728, 0.1531, 0.396], ["La", 0.8096, 0.1446, 0.392], ["La", 0.3524, 0.9076, 0.8515], ["La", 0.9079, 0.0179, 0.2859], ["N", 0.1305, 0.1246, 0.2955], ["La", 0.356, 0.9021, 0.6258], ["La", 0.5672, 0.6883, 0.7264], ["O", 0.1257, 0.442, 0.2982], ["O", 0.4737, 0.4658, 0.3043], ["La", 0.9081, 0.6686, 0.5032], ["La", 0.6602, 0.5548, 0.6262], ["O", 0.0706, 0.5932, 0.4416], ["La", 0.7134, 0.922, 0.6066], ["O", 0.8033, 0.1298, 0.297], ["La", 0.1407, 0.7861, 0.3917], ["O", 0.6696, 0.5989, 0.441], ["La", 0.8041, 0.7864, 0.3894], ["O", 0.6952, 0.5859, 0.2409], ["O", 0.9034, 0.6803, 0.8349], ["O", 0.5701, 0.698, 0.3646], ["O", 0.5872, 0.3609, 0.3719], ["O", 0.0214, 0.574, 0.2478], ["La", 0.2495, 0.6879, 0.7371], ["La", 0.5509, 0.9991, 0.7351], ["O", 0.8123, 0.4451, 0.4857], ["N", 0.7177, 0.5876, 0.5443], ["La", 0.3511, 0.2532, 0.8547], ["La", 0.9203, 0.6795, 0.2795], ["La", 0.2429, 0.3547, 0.5], ["La", 0.2262, 0.6629, 0.2735], ["N", 0.9236, 0.6911, 0.3697], ["N", 0.1346, 0.4445, 0.5518], ["N", 0.5825, 0.3286, 0.595], ["O", 0.0217, 0.8896, 0.4662], ["O", 0.8038, 0.8048, 0.2983], ["O", 0.8829, 0.1436, 0.5567], ["O", 0.6826, 0.2275, 0.7453], ["N", 0.0113, 0.251, 0.454], ["La", 0.2516, 0.3621, 0.7356], ["La", 0.0734, 0.5703, 0.6189], ["La", 0.9304, 0.3389, 0.5129], ["La", 0.9466, 0.0423, 0.4982], ["O", 0.3637, 0.585, 0.7746], ["O", 0.1522, 0.1407, 0.534], ["O", 0.8836, 0.3722, 0.8213], ["O", 0.3663, 0.5646, 0.4637], ["N", 0.4291, 0.1098, 0.6771], ["O", 0.1119, 0.4613, 0.8779], ["O", 0.4615, 0.1458, 0.2999], ["O", 0.3811, 0.2499, 0.4558], ["O", 0.2377, 0.0236, 0.8454], ["N", 0.9021, 0.3509, 0.3674], ["H", 0.6844, 0.2515, 0.2], ["H", 0.3514, 0.5577, 0.2031], ["H", 0.4706, 0.811, 0.2397], ["H", 0.7016, 0.5971, 0.2047], ["H", 0.7626, 0.7925, 0.9165], ["H", 0.4712, 0.4944, 0.9245], ["H", 0.4879, 0.7925, 0.9189], ["H", 0.8094, 0.1509, 0.9209]]}, "structure_after_r2scan": {"lattice_angstrom": [[12.271, 0.0, 0.0], [-6.135, 10.627, 0.0], [0.0, 0.0, 26.344]], "sites_fractional": [["Mo", 0.1866, 0.6664, 0.0644], ["Te", 0.856, 0.3313, 0.9983], ["Te", 0.8569, 0.3312, 0.1261], ["Mo", 0.3605, 0.9997, 0.0635], ["Te", 0.0353, 0.672, 0.9903], ["Te", 0.0293, 0.6677, 0.1363], ["Mo", 0.1967, 0.1652, 0.0658], ["Te", 0.8659, 0.8332, 0.0017], ["Te", 0.8651, 0.8318, 0.1312], ["Mo", 0.3651, 0.4941, 0.0667], ["Te", 0.0266, 0.1607, 0.9961], ["Te", 0.0264, 0.1646, 0.1329], ["Mo", 0.5371, 0.8386, 0.0663], ["Te", 0.1994, 0.5001, 0.9983], ["Te", 0.1902, 0.4959, 0.1304], ["Mo", 0.5101, 0.3167, 0.0625], ["Te", 0.1955, 0.0006, 0.9955], ["Te", 0.1967, 0.9981, 0.134], ["Mo", 0.6923, 0.6611, 0.0649], ["Te", 0.3527, 0.3276, 0.9954], ["Te", 0.3596, 0.3277, 0.1362], ["Mo", 0.8532, 0.0011, 0.0654], ["Te", 0.5275, 0.6653, 0.9993], ["Te", 0.5334, 0.6672, 0.1337], ["Mo", 0.6837, 0.1444, 0.0628], ["Te", 0.3619, 0.8307, 0.9984], ["Te", 0.3599, 0.8309, 0.1321], ["Mo", 0.8799, 0.5185, 0.062], ["Te", 0.5253, 0.1586, 0.9932], ["Te", 0.5237, 0.1583, 0.1313], ["Mo", 0.0398, 0.83, 0.0644], ["Te", 0.692, 0.4918, 0.9974], ["Te", 0.6929, 0.4848, 0.1259], ["Mo", 0.0275, 0.3272, 0.0628], ["Te", 0.6929, 0.9912, 0.9924], ["Te", 0.6939, 0.9982, 0.1378], ["O", 0.5702, 0.0279, 0.3666], ["La", 0.3481, 0.2151, 0.612], ["La", 0.585, 0.3644, 0.286], ["O", 0.1734, 0.7527, 0.6668], ["La", 0.6823, 0.2333, 0.8385], ["O", 0.341, 0.9115, 0.7635], ["N", 0.2416, 0.3543, 0.3729], ["O", 0.371, 0.7571, 0.5664], ["La", 0.6588, 0.2332, 0.6337], ["O", 0.6832, 0.2578, 0.2369], ["La", 0.2361, 0.0251, 0.2843], ["O", 0.5782, 0.3521, 0.8361], ["O", 0.6826, 0.9132, 0.7643], ["O", 0.7543, 0.4977, 0.6861], ["O", 0.7892, 0.4647, 0.3068], ["O", 0.7529, 0.8769, 0.5288], ["La", 0.9003, 0.0008, 0.7345], ["O", 0.2439, 0.6838, 0.363], ["La", 0.0045, 0.2535, 0.8416], ["La", 0.3495, 0.5733, 0.6155], ["La", 0.124, 0.1386, 0.39], ["La", 0.5082, 0.9934, 0.5106], ["La", 0.2303, 0.0307, 0.4953], ["La", 0.2431, 0.3576, 0.2852], ["O", 0.0091, 0.2523, 0.7514], ["N", 0.4815, 0.8217, 0.2876], ["N", 0.7898, 0.1393, 0.8867], ["O", 0.8429, 0.0735, 0.6669], ["N", 0.3503, 0.046, 0.561], ["La", 0.0165, 0.567, 0.8441], ["La", 0.0097, 0.9033, 0.8468], ["O", 0.9263, 0.0248, 0.8271], ["La", 0.3141, 0.5586, 0.8558], ["La", 0.5625, 0.6947, 0.5112], ["O", 0.2299, 0.3338, 0.8303], ["O", 0.6035, 0.177, 0.4656], ["La", 0.5877, 0.3567, 0.5035], ["O", 0.1781, 0.4883, 0.6773], ["O", 0.3935, 0.442, 0.5662], ["O", 0.3555, 0.5736, 0.2398], ["La", 0.5714, 0.6722, 0.2831], ["O", 0.7617, 0.7878, 0.8819], ["O", 0.0139, 0.5771, 0.7542], ["La", 0.903, 0.3648, 0.2804], ["La", 0.697, 0.9384, 0.8521], ["O", 0.0248, 0.9015, 0.761], ["La", 0.565, 0.3721, 0.7338], ["O", 0.2285, 0.6991, 0.8304], ["N", 0.894, 0.3487, 0.6332], ["O", 0.4509, 0.7976, 0.6907], ["La", 0.1171, 0.455, 0.393], ["O", 0.5863, 0.0262, 0.6008], ["La", 0.9045, 0.3646, 0.7273], ["La", 0.8786, 0.6802, 0.7339], ["La", 0.6865, 0.5704, 0.8556], ["O", 0.5733, 0.7027, 0.6054], ["La", 0.2248, 0.6619, 0.5021], ["O", 0.178, 0.1748, 0.6808], ["O", 0.0643, 0.6835, 0.5508], ["O", 0.5471, 0.8537, 0.4655], ["La", 0.253, 0.0442, 0.7341], ["La", 0.4497, 0.4572, 0.3977], ["O", 0.4685, 0.492, 0.8864], ["O", 0.2363, 0.0251, 0.3727], ["O", 0.7846, 0.7875, 0.6943], ["O", 0.6674, 0.5897, 0.774], ["O", 0.4731, 0.7882, 0.8815], ["O", 0.3583, 0.2473, 0.7688], ["O", 0.1384, 0.8136, 0.2973], ["La", 0.0139, 0.2435, 0.6291], ["O", 0.3263, 0.91, 0.4524], ["La", 0.4597, 0.802, 0.3869], ["La", 0.8111, 0.4673, 0.3972], ["O", 0.5565, 0.0218, 0.8234], ["N", 0.4676, 0.4719, 0.6852], ["La", 0.5839, 0.0489, 0.2804], ["N", 0.8953, 0.0146, 0.3773], ["La", 0.4589, 0.1361, 0.3957], ["La", 0.7987, 0.1415, 0.3946], ["La", 0.3499, 0.9056, 0.8497], ["La", 0.8986, 0.0156, 0.2883], ["N", 0.1216, 0.1276, 0.2966], ["La", 0.3525, 0.9058, 0.6234], ["La", 0.5668, 0.6894, 0.7226], ["O", 0.1215, 0.4476, 0.3002], ["O", 0.462, 0.4567, 0.3067], ["La", 0.9131, 0.6668, 0.4984], ["La", 0.6315, 0.5416, 0.617], ["O", 0.0517, 0.6025, 0.4441], ["La", 0.7089, 0.9309, 0.6081], ["O", 0.7955, 0.129, 0.2979], ["La", 0.1332, 0.794, 0.3911], ["O", 0.6685, 0.5858, 0.4696], ["La", 0.8028, 0.7954, 0.3943], ["O", 0.6839, 0.5769, 0.2418], ["O", 0.9033, 0.6801, 0.8335], ["O", 0.5704, 0.6847, 0.3724], ["O", 0.5795, 0.3576, 0.3775], ["O", 0.0122, 0.572, 0.2487], ["La", 0.2463, 0.6867, 0.7356], ["La", 0.5507, 0.0004, 0.7335], ["O", 0.8066, 0.4393, 0.4908], ["N", 0.6873, 0.5861, 0.5257], ["La", 0.3543, 0.256, 0.8537], ["La", 0.9068, 0.6753, 0.2829], ["La", 0.2335, 0.3582, 0.5039], ["La", 0.2163, 0.6621, 0.2747], ["N", 0.9077, 0.6879, 0.3737], ["N", 0.1381, 0.4656, 0.5546], ["N", 0.5739, 0.3337, 0.5916], ["O", 0.0105, 0.8844, 0.4649], ["O", 0.7948, 0.8007, 0.3018], ["O", 0.8809, 0.1397, 0.5616], ["O", 0.6818, 0.2317, 0.744], ["N", 0.0088, 0.2501, 0.4601], ["La", 0.254, 0.3617, 0.7335], ["La", 0.0511, 0.5623, 0.6207], ["La", 0.9232, 0.3364, 0.5179], ["La", 0.942, 0.0447, 0.5015], ["O", 0.3625, 0.5833, 0.7716], ["O", 0.1487, 0.1482, 0.5406], ["O", 0.8857, 0.3622, 0.8188], ["O", 0.3465, 0.5637, 0.4603], ["N", 0.4258, 0.1136, 0.6767], ["O", 0.1077, 0.4566, 0.8769], ["O", 0.4533, 0.1402, 0.3003], ["O", 0.3675, 0.2481, 0.4559], ["O", 0.2394, 0.0259, 0.8446], ["N", 0.8989, 0.3483, 0.3703], ["H", 0.7098, 0.2785, 0.2021], ["H", 0.3485, 0.552, 0.2043], ["H", 0.4706, 0.8027, 0.2492], ["H", 0.6876, 0.5702, 0.2054], ["H", 0.7722, 0.7955, 0.9184], ["H", 0.4783, 0.5165, 0.9218], ["H", 0.4833, 0.7835, 0.9176], ["H", 0.8295, 0.1999, 0.9167]]}, "definitions": "The barrier for holes is the channel's valence edge less the insulator's, and that for electrons is the insulator's conduction edge less the channel's. By our own rule, the glass's valence edge passes over one filled level for every 20 anions, which in oxides usually puts it 0.2 to 0.7 eV under the highest, and with nitrogen can put it further. Its conduction edge passes over up to as many empty levels that are spread over fewer than ten atoms.", "notes_on_the_results": {"why_null": "Most of this design's stacks have no gap, so charge can cross their interfaces and pin the line-up. The mean barriers are left null, as are those of each stack with no gap."}, "run_times": ["r²SCAN and HSE06 on the channel in our DFT code, 2 runs (3 to 12 atoms): 17 to 235 s each on 16 vCPUs (AMD EPYC, Intel Xeon).", "melt, quench and vibrations of the glass with PET-MAD, 6 runs (92 atoms): 1,346 to 2,414 s each on 4 vCPUs (AMD EPYC).", "r²SCAN relaxation of the glass in our DFT code, 6 runs (92 atoms): 142 to 926 s each on 16 vCPUs (AMD EPYC, Intel Xeon).", "levels of the glass in our DFT code, once with HSE06 and twice with dielectric-dependent PBE0, 6 runs (92 atoms): 283 to 610 s each on 16 vCPUs (AMD EPYC, Intel Xeon).", "melt and quench of the film with PET-MAD, 16 runs (137 atoms): 1,112 to 4,088 s each on 4 vCPUs (AMD EPYC, Intel Xeon).", "relaxation of the sheet on the film with PET-MAD and D3, 16 runs (173 atoms): 159 to 730 s each on 4 vCPUs (AMD EPYC).", "r²SCAN+rVV10 relaxation of the stack in our DFT code, 16 runs (173 atoms): 170 to 827 s each on 16 vCPUs (AMD EPYC, Intel Xeon)."]}